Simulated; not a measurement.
{"title": "Selective deposition: HfCp₂Cl₂ [dichlorobis(cyclopentadienyl)hafnium] on a layer of the inhibitor aniline on bare Cu(111)", "layer": {"each_molecule_binds_by": "aniline → C₆H₆N* + ½ H₂", "molecules_in_the_full_cell": 8, "molecules_per_nm2": 5.4, "note": "The layer is taken as given here, whether or not it would form and last at a process's temperature."}, "notation": "A star marks what is bound to the surface, and an inhibitor's group is written as its formula in square brackets.", "series": [{"series": "Selective deposition: HfCp₂Cl₂ [dichlorobis(cyclopentadienyl)hafnium] on a layer of aniline on each surface", "what_changes": "the surface"}, {"series": "Selective deposition: each precursor on a layer of aniline on bare Cu(111)", "what_changes": "the precursor"}, {"series": "Selective deposition: HfCp₂Cl₂ [dichlorobis(cyclopentadienyl)hafnium] on a layer of each inhibitor on bare Cu(111)", "what_changes": "the inhibitor"}], "method": {"slab": "The slab was cut from the bulk crystal, with 4 atomic layers. The lowest 2 are held at the bulk's places. Its pattern was then repeated in a wider cell. Learned potentials proposed the layer's packing. For this record DFT relaxed all but the 54 held atoms of the slab's 212 (Cu₁₀₈C₄₈H₄₈N₈), in a periodic cell of 13.08 by 13.08 Å at 120° (1.48 nm²) that is 32.5 Å high. Those atoms and that height are the full layer's.", "dft": "Plane-wave PAW DFT, with a cutoff of 510 eV (around which the plane waves fade out), a 2×2 mesh of k-points shifted from Γ by 0.5 and 0.5 of a step, Gaussian smearing of 0.2 eV and a dipole correction. Each gas is one molecule in a box, at the same cutoff. Structures were converged on r²SCAN+rVV10's own forces, to 0.05 eV/Å, or at worst 0.1, unless a doubt says otherwise, by our optimiser, in which a learned potential only chooses the next point. Each energy is then a single point with a search for lower electronic states, magnetic ones included. The values in optB88-vdW and rev-vdW-DF2 are such single points on r²SCAN+rVV10's structures, and not those methods' own minima or saddles.", "search": "The structures were proposed by the potential PET-MAD (PET-MAD-S 1.6, learned from r²SCAN without spin), with D3(BJ) added. For binding, the whole precursor was dropped on the layer from up to 24 starts, and the lowest were briefly annealed with the layer. A reaction's own start counts as bound too, unless the potential's way in to it has a hump that would hinder it. A lower start behind such a hump is noted, or listed as a reaction if it binds by over 1.8 eV. Each search's energies count from the lowest, in DFT, of a few forms of the layer alone, among them any lower one that it had itself made. These reactions were searched, unless a note says otherwise: the sort that is fastest on the clean face and up to two others, at the roomiest places that the layer leaves, and the likeliest of a few sorts of attack on the inhibitor. For each, the precursor was lowered into the layer from up to 24 starts, held with its bonds half made, and annealed. The lowest structures were climbed to saddles, or scanned along those bonds. Where the top was low, the precursor was also drawn back out by stages, to look for a higher point on its way in. DFT then converged the best path's top and its products, but didn't follow the path between them. A saddle has a negative curvature in DFT along the reacting bonds, and may have soft unstable motions besides. Where none was reached, the top is a structure that springs held, without the springs' energy, which can lie above or below the true saddle. Where the way in has a top too, the values are for the one whose free energy at 500 K is estimated to be higher, and each rate takes whichever is higher by its own method and temperature. One search or more was repeated with springs that keep the face's reacting atoms or the attacked inhibitor in place, as its first path had strayed. That can also bar a real path, such as one that pulls an atom out of the face. A second learned potential also annealed some of the best structures, and its structure is used where DFT found that clearly lower. A lower pose or path, or another reaction altogether, may exist.", "states": "All of these are r²SCAN+rVV10's, unless a key names another method. An atom's number is its place in the cell, and a bonded neighbour is any atom within about 1.3 times the sum of the covalent radii, which at a saddle can be a mere contact. Energies count from the surface before the step, with any arriving gas far away. Atoms' moments are Hirshfeld's. The dipole is the whole cell's, and is positive where its positive end is on top. The room above a site is the mean distance to the inhibitors' nearest heavy atom from points 1.5, 3 and 4.5 Å above it, each counted up to 6 Å. Positions are those of the precursor and the atoms that hold it, with the vacuum along +z.", "rates": "Rates are by transition-state theory, from each named method's energies on r²SCAN+rVV10's structures, with a value for each temperature. The spread is the range of the methods' logarithms. rev-vdW-DF2 and optB88-vdW are close kin, so their agreement shows little. Gases are ideal, with their translation, rigid rotation, symmetry number and spin. Estimated vibrations come from a rule of ours, which turns a gas's rigid motions into soft vibrations and is fitted to calculated ones, so their prefactors are only typical ones. On 919 calculated states, most of them outside that fit, it misses the free energy's thermal part by 12% on average (about 13-fold in a rate at 280 °C), and by far more with bulky ligands, so it's shifted to match a like calculated state where there is one. For a bulky precursor that is bonded or reacting on an insulator's layer, that shift instead comes from fits of ours to how tightly its structure is held, made on about 4,000 calculated states. With each face left out in turn, they miss those states' thermal part by 5% on average (about threefold in a rate at 250 °C). They're less sure in the most crowded states, and at a top that is no saddle. On a conductor's layer the same fits are used, and are less sure, since they were made on insulators. They're corrected there by half of their mean miss on the clean face, for that precursor or else for others. Every site is taken to cover 0.2 nm², to match the calculated one, to ignore its neighbours and to trap each molecule that strikes it while it's empty. Desorption follows from that by detailed balance. “At once” marks a constant over kT/h, about 10¹³ s⁻¹, where this theory fails and no spread is given. A reaction's rate is how fast an unreacted site is converted for good, if that were its only reaction. A product can fall back until its by-product leaves, or until a further step uses it up, which is assumed to take a second. Only the time that a site spends unreacted is counted, so a rate can exceed that step's. The rate includes the wait for a molecule, so it can't exceed the collisions, and methods that all reach that limit may still differ on the barrier. Tunnelling, other conformers and a weakly bound molecule's free gliding are left out, so the spread isn't the whole error. These are single steps on an ideal face, and not rates of growth."}, "known_errors": ["This method's transition states missed our check against measurements: r²SCAN+rVV10 put 18 of 19, mostly of small molecules on silicon and metals, lower against the gas than experiments do, and was off by 0.38 eV on average (76% of their mean size, or 3.7 decades in a rate at 250 °C), and rev-vdW-DF2 by 0.30 eV (59%). A second check judged r²SCAN+rVV10's mean errors by pass marks that we fixed beforehand. Its measurements are mostly of small molecules, and its desorptions mostly of weakly bound ones, near 200 K. The 55 free-energy barriers to desorption from metals were 22% off, mostly too high, which passes, but is no better than guessing one value for all (rev-vdW-DF2 was 30% off, mostly too low, and misses). Without Au and Ag r²SCAN+rVV10's error is 32%, which would miss. The 31 on bare oxides and graphite were 18% off, which passes (rev-vdW-DF2 was 29% off, and misses). The 20 prefactors of desorption were 1.5 decades off, mostly too high, which only just passes, but is no better than guessing one value for all. The 16 free-energy barriers to a first reaction on metals were 26% off, mostly too low, which misses (rev-vdW-DF2 was 26% off, mostly too low, and misses). The 14 free-energy barriers to a layer's decomposition on metals were 51% off, mostly too high, which misses, and is no better than guessing one value for all (rev-vdW-DF2 was 50% off, and misses). The worst was four times too high, in a perfect layer that left its fragments no free site, and 3 more layers gave no value. The 10 chances that a precursor reacts at a collision were 4.2 decades off, too high in 8, which misses, and is no better than guessing one value for all (rev-vdW-DF2 was 4.0 decades off, too high in 8, and misses). About half of those references are our estimates from the dose that saturates a face, whereas the calculation is for its best site. The 12 chances that H₂ or CH₄ reacts at a collision with a metal were 1.6 decades off, too high in 12, which passes (rev-vdW-DF2 was 1.0 decades off, too high in 10, and passes). The 43 full layers' densities were 27% off, which misses. On metals the outcome was right for 42 of 43 molecules that react on heating, and 18 of 27 that leave whole, which misses. Another 5 of its slowest cases hadn't ended. No rate was checked for a precursor of Mo, Ru or Hf, on a native oxide, or for any precursor on a layer.", "The layer is one packing in a small periodic cell, on an ideal slab, and a missing molecule repeats in every cell. A real layer has a range of gaps, and boundaries and dirt, and can spread aside to make room. A co-reactant can also change it, as by hydrolysing a silane's remaining ligands. So these numbers don't say whether a real film grows. No barrier in a layer has been checked against a measurement.", "Forty cases on layers were searched again, from another seed and with twice the effort. In r²SCAN+rVV10, 76 bound states moved by 0.06 eV on average (5% of the binding), and three were lower by 0.2 to 0.9 eV. 126 reactions' tops moved by 0.15 eV (13% of their mean distance from the gas's level): 12 were lower by 0.2 to 1.3 eV, and 14 higher by 0.2 to 1.0. So the fastest rate at 250 °C moved over a hundredfold on 17 of 75 faces. Both searches share their potentials and their rules for sites, and can miss the same path.", "Outside the rates, energies are electronic ones, extrapolated to no smearing, with no zero-point, thermal or entropy terms and no spin–orbit coupling. They hold for this slab and coverage, and the slab's size wasn't varied for this case.", "These are calculated steps on ideal slabs, and no forecast of whether or where a film grows, even where the methods agree. A rule that we built on such steps called 22 of 50 published cases of selective deposition rightly (44%), where always saying “no selectivity” gets 25."], "on_the_full_layer": {"the_layer_alone": {"room_above_the_roomiest_site_Å": 1.9, "work_function_eV": 3.88, "dipole_e_Å": 0.87}, "binding": {"value": {"quantity": "adsorption energy of the whole precursor, which is negative where it binds", "eV": {"r²SCAN+rVV10": -0.47, "optB88-vdW": -0.61, "rev-vdW-DF2": -0.42}, "agreement": "The slab's 3 methods with dispersion agree on the sign, and span 0.19 eV, or 40% of r²SCAN+rVV10's value."}, "held_by": "no bond or hydrogen bond, going by distances", "shortest_distances_Å": {"its Cl to an inhibitor's H": 2.9}, "height_of_its_Hf_above_the_undisturbed_layer's_highest_heavy_atom_Å": 4.2, "bader_charge_of_the_bound_molecule_e": 0.0}, "reactions": [{"sort": "scission of its Hf–Cl bond", "equation": "HfCp₂Cl₂ → Hf(C₅H₅)₂Cl* + Cl*", "outcome": "Its products didn't keep their bonds as DFT relaxed them."}, {"sort": "scission of its Hf–C₅H₅ bond", "equation": "HfCp₂Cl₂ → Hf(C₅H₅)Cl₂* + C₅H₅*", "outcome": "Its products didn't keep their bonds as DFT relaxed them."}, {"sort": "an attack at the N that anchors the inhibitor, with a ligand going to the face's Cu", "equation": "[C₆H₆N]* + HfCp₂Cl₂ → Cl* + [C₆H₆N]Hf(C₅H₅)₂Cl"}], "not_searched": ["The clean face's reaction HfCp₂Cl₂ → C₁₀H₉Cl₂Hf* + H*, by C–H scission wasn't searched here."], "rates": {"celsius": [150, 250, 350], "gas_pressure_Pa": 10, "log10_collisions_with_a_site_per_second": [4.1, 4.1, 4.0], "the_whole_molecule": {"vibrations": "estimated", "entropy_of_adsorption_J_per_mol_K_at_250_C_and_1_bar": -187, "desorption": {"log10_rate_constant_per_second": {"r²SCAN+rVV10": ["at once", "at once", "at once"], "rev-vdW-DF2": ["at once", "at once", "at once"], "optB88-vdW": [11.7, 12.8, "at once"]}}, "log10_share_of_sites_taken_if_it_did_not_react": {"r²SCAN+rVV10": [-9.2, -10.1, -10.7], "rev-vdW-DF2": [-9.8, -10.6, -11.1], "optB88-vdW": [-7.6, -8.8, -9.6], "spread": [2.2, 1.8, 1.5]}}, "reactions": [{"equation": "[C₆H₆N]* + HfCp₂Cl₂ → Cl* + [C₆H₆N]Hf(C₅H₅)₂Cl, where the inhibitor's group is in square brackets", "vibrations": "estimated", "over_its_transition_state_from_the_bound_molecule": {"log10_prefactor_per_second_at_250_C": 11.9, "arrhenius_activation_energy_eV_at_250_C": {"r²SCAN+rVV10": 2.29, "rev-vdW-DF2": 1.75, "optB88-vdW": 1.62}, "log10_rate_constant_per_second": {"r²SCAN+rVV10": [-15.3, -10.1, -6.6], "rev-vdW-DF2": [-9.0, -5.0, -2.3], "optB88-vdW": [-7.4, -3.7, -1.2], "spread": [7.9, 6.4, 5.4]}}, "log10_reverse_rate_constant_per_second": {"r²SCAN+rVV10": [0.3, 2.6, 4.2], "rev-vdW-DF2": [0.3, 2.6, 4.2], "optB88-vdW": [0.4, 2.7, 4.2], "spread": [0.1, 0.1, 0.0]}, "log10_chance_that_a_colliding_molecule_reacts_before_it_leaves": {"r²SCAN+rVV10": [-28.7, -24.3, -21.3], "rev-vdW-DF2": [-22.9, -19.7, -17.4], "optB88-vdW": [-19.1, -16.5, -14.8], "spread": [9.6, 7.8, 6.5]}, "log10_rate_per_site_per_second": {"r²SCAN+rVV10": [-24.6, -20.3, -17.3], "rev-vdW-DF2": [-18.8, -15.6, -13.4], "optB88-vdW": [-14.9, -12.5, -10.8], "spread": [9.7, 7.8, 6.5]}}]}}, "on_the_layer_with_one_molecule_missing": {"the_layer_alone": {"room_above_the_roomiest_site_Å": 2.7, "work_function_eV": 3.91, "dipole_e_Å": 0.85}, "binding": {"value": {"quantity": "adsorption energy of the whole precursor, which is negative where it binds", "eV": {"r²SCAN+rVV10": -0.65, "optB88-vdW": -0.83, "rev-vdW-DF2": -0.59}, "agreement": "The slab's 3 methods with dispersion agree on the sign, and span 0.24 eV, or 37% of r²SCAN+rVV10's value."}, "held_by": "no bond or hydrogen bond, going by distances", "shortest_distances_Å": {"its Hf to an inhibitor's H": 3.28}, "height_of_its_Hf_above_the_undisturbed_layer's_highest_heavy_atom_Å": 3.6, "bader_charge_of_the_bound_molecule_e": 0.0}, "reactions": [{"sort": "scission of its Hf–Cl bond", "equation": "HfCp₂Cl₂ → Hf(C₅H₅)₂Cl* + Cl*"}, {"sort": "scission of its Hf–C₅H₅ bond", "equation": "HfCp₂Cl₂ → Hf(C₅H₅)Cl₂* + C₅H₅*", "outcome": "Its products didn't keep their bonds as DFT relaxed them."}, {"sort": "an attack at the N that anchors the inhibitor, with a ligand going to the face's Cu", "equation": "[C₆H₆N]* + HfCp₂Cl₂ → Cl* + [C₆H₆N]Hf(C₅H₅)₂Cl"}], "not_searched": ["The clean face's reaction HfCp₂Cl₂ → C₁₀H₉Cl₂Hf* + H*, by C–H scission wasn't searched here."], "rates": {"celsius": [150, 250, 350], "gas_pressure_Pa": 10, "log10_collisions_with_a_site_per_second": [4.1, 4.1, 4.0], "the_whole_molecule": {"vibrations": "estimated", "entropy_of_adsorption_J_per_mol_K_at_250_C_and_1_bar": -187, "desorption": {"log10_prefactor_per_second_at_250_C": 17.6, "arrhenius_activation_energy_eV_at_250_C": {"r²SCAN+rVV10": 0.54, "rev-vdW-DF2": 0.48, "optB88-vdW": 0.72}, "log10_rate_constant_per_second": {"r²SCAN+rVV10": [11.2, 12.4, "at once"], "rev-vdW-DF2": [11.9, 13.0, "at once"], "optB88-vdW": [9.0, 10.7, 11.8], "spread": [2.9, 2.3, null]}}, "log10_share_of_sites_taken_if_it_did_not_react": {"r²SCAN+rVV10": [-7.1, -8.4, -9.2], "rev-vdW-DF2": [-7.8, -9.0, -9.7], "optB88-vdW": [-4.9, -6.6, -7.8], "spread": [2.9, 2.4, 1.9]}}, "reactions": [{"equation": "HfCp₂Cl₂ → Hf(C₅H₅)₂Cl* + Cl*"}, {"equation": "[C₆H₆N]* + HfCp₂Cl₂ → Cl* + [C₆H₆N]Hf(C₅H₅)₂Cl, where the inhibitor's group is in square brackets", "vibrations": "estimated", "over_its_transition_state_from_the_bound_molecule": {"log10_prefactor_per_second_at_250_C": 11.9, "arrhenius_activation_energy_eV_at_250_C": {"r²SCAN+rVV10": 2.36, "rev-vdW-DF2": 2.18, "optB88-vdW": 2.19}, "log10_rate_constant_per_second": {"r²SCAN+rVV10": [-16.1, -10.8, -7.1], "rev-vdW-DF2": [-14.0, -9.0, -5.7], "optB88-vdW": [-14.1, -9.1, -5.7], "spread": [2.1, 1.8, 1.4]}}, "log10_reverse_rate_constant_per_second": {"r²SCAN+rVV10": [5.3, 6.7, 7.6], "rev-vdW-DF2": [4.0, 5.6, 6.7], "optB88-vdW": [3.0, 4.8, 6.0], "spread": [2.3, 1.9, 1.6]}, "log10_chance_that_a_colliding_molecule_reacts_before_it_leaves": {"r²SCAN+rVV10": [-27.3, -23.2, -20.4], "rev-vdW-DF2": [-25.9, -22.0, -19.4], "optB88-vdW": [-23.1, -19.8, -17.5], "spread": [4.2, 3.4, 2.9]}, "log10_rate_per_site_per_second_if_it_were_the_only_reaction": {"r²SCAN+rVV10": [-23.2, -19.1, -16.3], "rev-vdW-DF2": [-21.8, -18.0, -15.4], "optB88-vdW": [-19.0, -15.8, -13.5], "spread": [4.2, 3.3, 2.8]}}]}}, "run_times": ["annealing of the layer with the learned potential PET-MAD and D3(BJ), 2 runs (199 to 212 atoms): 478 to 1,169 s each on 16 vCPUs (AMD EPYC, Intel Xeon).", "search for the precursor's poses on the layer with the learned potential PET-MAD and D3(BJ), 2 runs (222 to 235 atoms): 1,122 to 1,325 s each on 16 vCPUs (Intel Xeon).", "search for the precursor's reaction in the layer with the learned potential PET-MAD and D3(BJ), 8 runs (222 to 235 atoms): 2,286 to 4,813 s each on 16 vCPUs (AMD EPYC, Intel Xeon).", "r²SCAN+rVV10 relaxation of a molecule in the DFT code, with the learned potential PET-MAD choosing the steps, 4 runs (23 to 35 atoms): 28 to 919 s each on 16 vCPUs (AMD EPYC, Intel Xeon).", "r²SCAN+rVV10 single point of a molecule in the DFT code, with a search for lower electronic states, 3 runs (23 to 35 atoms): 35 to 193 s each on 16 vCPUs (AMD EPYC, Intel Xeon).", "r²SCAN+rVV10 relaxation, with the learned potential PET-MAD choosing the steps, 19 runs (187 to 235 atoms): 85 to 7,431 s each on 16 vCPUs (AMD EPYC, Intel Xeon).", "anneals by molecular dynamics, and relaxations with a learned potential, and not DFT, 6 runs (222 to 235 atoms): 162 to 221 s each on one shared H100.", "r²SCAN+rVV10 single point, with a search for lower electronic states, 12 runs (187 to 235 atoms): 1,247 to 3,536 s each on 16 vCPUs (AMD EPYC, Intel Xeon).", "r²SCAN+rVV10 search for a saddle in the DFT code, with the learned potential PET-MAD choosing the steps, 5 runs (222 to 235 atoms): 1,200 to 10,162 s each on 16 vCPUs (AMD EPYC, Intel Xeon).", "rev-vdW-DF2 single point, with a search for lower electronic states, 9 runs (187 to 235 atoms): 586 to 3,641 s each on 16 vCPUs (AMD EPYC, Intel Xeon).", "optB88-vdW single point, with a search for lower electronic states, 9 runs (187 to 235 atoms): 587 to 3,351 s each on 16 vCPUs (AMD EPYC, Intel Xeon).", "rev-vdW-DF2 single point of a molecule in the DFT code, with a search for lower electronic states, 3 runs (23 to 35 atoms): 33 to 76 s each on 16 vCPUs (AMD EPYC, Intel Xeon).", "optB88-vdW single point of a molecule in the DFT code, with a search for lower electronic states, 3 runs (23 to 35 atoms): 31 to 141 s each on 16 vCPUs (AMD EPYC, Intel Xeon).", "a run of the DFT code that needed more memory, 10 runs (222 to 235 atoms): 955 to 5,987 s each on 16 vCPUs (AMD EPYC, Intel Xeon).", "rev-vdW-DF2 single point, with a search for lower electronic states, 5 runs (222 to 235 atoms): 494 to 1,846 s each on 32 vCPUs (AMD EPYC, Intel Xeon).", "optB88-vdW single point, with a search for lower electronic states, 5 runs (222 to 235 atoms): 470 to 791 s each on 32 vCPUs (AMD EPYC, Intel Xeon).", "r²SCAN+rVV10 single point, with a search for lower electronic states, 3 runs (222 atoms): 585 to 1,690 s each on 32 vCPUs (AMD EPYC, Intel Xeon).", "r²SCAN+rVV10 relaxation, with the learned potential PET-MAD choosing the steps (222 atoms): 734 s on 32 vCPUs (AMD EPYC)."]}